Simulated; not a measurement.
{"material": "amorphous SiO₂/largely crystalline HfO₂ with an oxide layer of 75% Ga and 25% Be", "family": "dipole layers between amorphous silica and largely crystalline hafnia", "design": {"dopant": "Be", "codopant": "Ga", "share": 75}, "added_cations_1e14_per_cm2": {"Be": 1.81, "Ga": 5.44}, "method": "Learned potentials made this structure. NEP89 quenched the two films, and PET-MAD relaxed them, and then, with every mass set to 25 u, melted the middle of the stack at 5000 K, held it at 3200 K for 4.5 ps, cooled it to 1400 K in 9 ps and then to 100 K, and relaxed it. r²SCAN at 500 eV (PAW, Γ point, dipole correction) then relaxed it for up to 12 steps, towards 0.12 eV/Å. Atoms tagged 0 stayed where the potentials put them, and those tagged 2 moved as one body. The undoped stacks' and crystalline oxides' values were calculated beforehand in the DFT code, with the same PAW files. A threshold shift is the vacuum step of a blank, which is the same stack with a layer of HfO₂, less this stack's.", "check_against_measurements": "This method missed its check: for six elements, differences between mean shifts were 0.32 V off, where 0.25 was allowed and predicting no change gives 0.44. That supports a large change's direction, and not its size. The other quantities are unchecked. No measured shift was compared for Be. No measured shift was compared for Ga.", "limits": "There is no silicon channel, gate metal or fixed charge, and the layer was put at the interface by hand. The potentials have no explicit long-range electrostatics. PET-MAD's energies favour large dipoles more than r²SCAN's do, so it probably exaggerates differences between layers. The slab's free faces can set its gap. The melt's height is fixed by an assumed volume for each oxide, which the added thickness mostly repeats.", "note": "This is one small glass. Its step scatters from glass to glass by 0.6 to 1.2 V, depending on the layer, so only the mean of many is a prediction. A state's shares are as the DFT code divides it among the atoms, and another division would give other shares.", "zero_of_the_shifts": "The blank only adds HfO₂ to HfO₂, which should shift nothing, yet its vacuum step lies 0.26 ± 0.05 V from that of the stack with no layer, for an unknown cause. So the zero of these shifts is unsure by about that much, and those from the blank were mostly more negative than the measured ones.", "threshold_shift_of_all_cells_V": {"mean": 0.163, "standard_error": 0.08, "cells": 128, "mean_from_the_stack_with_no_layer": 0.428}, "r2SCAN": {"vacuum_step_hafnia_less_silica_eV": -1.628, "slab_gap_eV": 4.091, "highest_filled_state_shares": {"Si": 0.0, "O": 0.95, "Hf": 0.05, "Ga": 0.0, "Be": 0.0}, "lowest_empty_state_shares": {"Si": 0.0, "O": 0.43, "Hf": 0.52, "Ga": 0.04, "Be": 0.0}, "threshold_shift_V": -0.213, "largest_force_left_eV_per_angstrom": 0.045, "dopants": {"Be": {"effective_coordination_number": 3.42, "oxygen_bond_angstrom": 1.61, "share_of_its_oxygens_on_Si": 0.57, "share_of_its_oxygens_on_Hf": 0.29}, "Ga": {"effective_coordination_number": 4.15, "oxygen_bond_angstrom": 1.877, "share_of_its_oxygens_on_Si": 0.52, "share_of_its_oxygens_on_Hf": 0.48}}, "Si_O_Si_bridges": 42, "oxygens_on_one_Si": 12, "O_O_bonds": 0}, "structure_from_the_learned_potentials": {"cell_angstrom": [10.5, 10.5, 28.0], "elements": "Si O O O O Si Si O O O Si O Si O O Si Si O Si Si O O O O O O O Si O O Si O O O O O O O Si O Si Si O O Si O Si O O O O Si O O O O Si O O O Si O O Si O O Si O O Si Si Si O O O O Hf O O Hf Hf O O O O O Hf O O O O O Hf O O O Hf O O O O O O Hf O O Hf Hf Hf O O O O O Hf O O Hf Hf Hf O O Hf O O Hf O O O O Hf Hf O O Hf O Hf O Hf Hf O Hf Hf O O Ga O Be O O O O Ga Ga O O O O Be Ga O Ga Ga", "tags": "1111101001001000110101010100110100111100100110101001001000011110010110111121112112111211121211222122111121221212211111122222212121221122221222221111111111111111111", "positions_angstrom": [[7.236, 1.969, 14.568], [7.174, 6.52, 11.699], [2.143, 7.833, 11.234], [8.682, 8.11, 13.291], [5.881, 4.315, 12.036], [1.683, 9.349, 5.729], [9.229, 6.804, 9.431], [3.358, 4.165, 8.325], [4.925, 0.256, 5.487], [8.692, 8.113, 10.294], [9.61, 0.079, 5.914], [5.833, 0.377, 7.954], [3.877, 1.105, 11.012], [0.012, 7.313, 8.606], [5.95, 8.423, 5.157], [5.747, 9.278, 8.224], [7.91, 2.771, 9.747], [0.97, 1.686, 11.282], [7.364, 8.308, 6.002], [5.9, 2.664, 11.85], [2.105, 6.207, 7.573], [8.371, 4.269, 12.684], [8.967, 1.576, 5.736], [0.473, 3.327, 15.202], [4.511, 8.769, 7.278], [5.723, 8.668, 9.676], [7.072, 8.589, 7.585], [4.584, 9.181, 5.684], [7.571, 4.339, 10.071], [2.78, 0.069, 11.55], [1.116, 0.447, 8.034], [4.327, 2.313, 12.002], [8.209, 4.13, 6.426], [3.106, 8.949, 5.006], [0.457, 6.99, 12.852], [9.757, 1.915, 13.274], [9.194, 2.406, 10.647], [5.164, 0.154, 11.062], [8.014, 2.541, 6.658], [8.266, 6.064, 8.326], [8.06, 7.865, 11.761], [0.682, 6.831, 7.201], [0.907, 7.991, 6.123], [0.415, 9.6, 11.975], [5.549, 9.128, 11.198], [1.533, 2.036, 8.019], [1.327, 8.345, 12.554], [8.243, 2.182, 8.23], [1.578, 5.106, 9.991], [2.145, 10.183, 7.041], [6.48, 2.259, 6.25], [1.247, 0.135, 11.043], [10.131, 0.107, 7.471], [10.202, 5.732, 6.545], [6.777, 2.075, 13.041], [7.892, 6.78, 5.832], [8.597, 5.654, 6.776], [3.987, 2.076, 7.059], [8.492, 9.428, 5.594], [9.562, 5.831, 10.672], [10.252, 2.539, 11.856], [3.77, 6.461, 9.671], [6.552, 2.162, 10.444], [5.31, 1.259, 6.691], [0.48, 10.253, 5.035], [3.533, 1.771, 9.598], [3.064, 2.584, 8.257], [1.149, 10.284, 9.492], [4.621, 7.986, 11.818], [2.675, 5.5, 8.892], [3.522, 6.96, 11.199], [7.46, 4.938, 11.596], [1.876, 9.841, 17.092], [3.661, 4.022, 14.65], [1.885, 9.11, 21.18], [7.071, 8.521, 15.665], [4.719, 0.377, 15.351], [9.664, 5.679, 14.62], [8.883, 9.11, 21.179], [3.743, 9.155, 17.859], [5.246, 6.185, 18.876], [3.635, 8.784, 22.993], [5.631, 10.038, 13.905], [2.607, 2.294, 17.503], [0.104, 10.258, 19.136], [1.88, 1.137, 20.979], [2.27, 3.3, 15.821], [7.695, 2.782, 18.188], [3.67, 4.989, 19.3], [5.384, 3.858, 21.179], [5.284, 10.459, 17.254], [8.885, 3.862, 21.182], [5.509, 7.304, 15.78], [3.366, 7.338, 18.545], [3.633, 1.091, 22.933], [0.133, 6.343, 22.943], [3.635, 10.222, 21.462], [0.114, 5.171, 19.414], [7.134, 6.342, 22.938], [1.885, 3.861, 21.177], [8.583, 8.182, 18.065], [7.311, 10.449, 19.387], [3.359, 10.386, 19.336], [7.093, 9.553, 17.688], [0.136, 3.532, 22.992], [5.693, 7.985, 17.99], [5.384, 7.637, 22.569], [0.133, 10.224, 21.463], [7.444, 4.196, 16.96], [7.132, 3.532, 22.994], [10.364, 7.791, 15.618], [0.133, 8.785, 22.992], [8.882, 1.138, 20.982], [0.126, 2.326, 18.825], [10.304, 9.175, 17.17], [2.892, 1.109, 14.988], [8.116, 0.555, 14.58], [8.933, 1.361, 18.893], [9.095, 6.453, 18.919], [8.883, 7.638, 22.569], [8.885, 6.389, 20.985], [3.635, 6.341, 22.941], [5.383, 2.386, 22.568], [5.381, 1.137, 20.982], [0.133, 1.091, 22.935], [1.714, 1.126, 18.812], [7.132, 8.783, 22.993], [5.791, 5.508, 16.949], [5.382, 6.385, 20.985], [9.017, 5.365, 17.187], [8.884, 2.386, 22.568], [1.883, 7.639, 22.572], [0.386, 3.962, 12.375], [7.181, 5.488, 19.207], [0.134, 4.976, 21.47], [5.385, 9.108, 21.176], [3.635, 4.975, 21.467], [7.134, 1.09, 22.939], [1.873, 5.939, 18.758], [7.134, 4.974, 21.467], [1.882, 6.389, 20.988], [1.884, 2.386, 22.564], [7.135, 10.224, 21.465], [3.634, 3.532, 22.992], [8.773, 0.127, 17.23], [9.651, 3.939, 14.038], [1.662, 5.207, 16.834], [9.676, 0.822, 14.384], [5.958, 1.942, 15.539], [7.009, 9.123, 11.951], [0.036, 10.467, 15.299], [4.064, 8.71, 15.837], [0.675, 5.559, 11.495], [4.457, 5.036, 13.399], [5.48, 6.312, 14.174], [0.457, 7.361, 18.174], [3.285, 5.728, 12.211], [2.116, 8.842, 13.849], [9.848, 7.165, 14.098], [1.797, 10.129, 15.082], [8.074, 3.247, 15.198], [7.352, 9.392, 14.014], [0.079, 5.992, 16.187]]}, "structure_after_r2SCAN": {"cell_angstrom": [10.5, 10.5, 28.0], "elements": "Si O O O O Si Si O O O Si O Si O O Si Si O Si Si O O O O O O O Si O O Si O O O O O O O Si O Si Si O O Si O Si O O O O Si O O O O Si O O O Si O O Si O O Si O O Si Si Si O O O O Hf O O Hf Hf O O O O O Hf O O O O O Hf O O O Hf O O O O O O Hf O O Hf Hf Hf O O O O O Hf O O Hf Hf Hf O O Hf O O Hf O O O O Hf Hf O O Hf O Hf O Hf Hf O Hf Hf O O Ga O Be O O O O Ga Ga O O O O Be Ga O Ga Ga", "tags": "1111101001001000110101010100110100111100100110101001001000011110010110111121112112111211121211222122111121221212211111122222212121221122221222221111111111111111111", "positions_angstrom": [[7.079, 1.774, 14.575], [7.125, 6.421, 11.679], [2.116, 7.767, 11.218], [8.64, 7.944, 13.298], [5.792, 4.208, 11.991], [1.683, 9.349, 5.729], [9.244, 6.762, 9.434], [3.358, 4.165, 8.325], [4.925, 0.256, 5.487], [8.681, 8.041, 10.316], [9.61, 0.079, 5.914], [5.833, 0.377, 7.954], [3.826, 1.027, 10.99], [0.012, 7.313, 8.606], [5.95, 8.423, 5.157], [5.747, 9.278, 8.224], [7.876, 2.714, 9.744], [0.93, 1.563, 11.3], [7.364, 8.308, 6.002], [5.83, 2.557, 11.828], [2.105, 6.207, 7.573], [8.256, 4.131, 12.665], [8.967, 1.576, 5.736], [0.314, 3.063, 15.189], [4.511, 8.769, 7.278], [5.698, 8.669, 9.678], [7.072, 8.589, 7.585], [4.584, 9.181, 5.684], [7.526, 4.276, 10.054], [2.748, -0.036, 11.51], [1.116, 0.447, 8.034], [4.241, 2.252, 11.972], [8.209, 4.13, 6.426], [3.106, 8.949, 5.006], [0.416, 6.851, 12.827], [9.647, 1.753, 13.238], [9.159, 2.314, 10.624], [5.137, 0.103, 11.135], [8.014, 2.541, 6.658], [8.266, 6.064, 8.326], [8.028, 7.753, 11.761], [0.682, 6.831, 7.201], [0.907, 7.991, 6.123], [0.368, 9.479, 11.944], [5.517, 9.067, 11.215], [1.533, 2.036, 8.019], [1.264, 8.216, 12.527], [8.243, 2.182, 8.23], [1.574, 5.063, 9.972], [2.145, 10.183, 7.041], [6.48, 2.259, 6.25], [1.21, 0.019, 11.028], [10.131, 0.107, 7.471], [10.202, 5.732, 6.545], [6.632, 1.946, 13.056], [7.892, 6.78, 5.832], [8.597, 5.654, 6.776], [3.987, 2.076, 7.059], [8.492, 9.428, 5.594], [9.561, 5.751, 10.641], [10.194, 2.402, 11.848], [3.775, 6.432, 9.68], [6.528, 2.08, 10.438], [5.31, 1.259, 6.691], [0.48, 10.253, 5.035], [3.524, 1.708, 9.573], [3.064, 2.584, 8.257], [1.134, 10.228, 9.467], [4.6, 7.907, 11.823], [2.675, 5.5, 8.892], [3.49, 6.894, 11.209], [7.358, 4.834, 11.588], [1.757, 9.571, 17.057], [3.477, 3.799, 14.578], [1.754, 8.729, 21.136], [6.973, 8.243, 15.627], [4.579, 0.105, 15.336], [9.6, 5.477, 14.563], [8.752, 8.729, 21.134], [3.619, 8.817, 17.814], [5.095, 5.856, 18.826], [3.504, 8.402, 22.948], [5.54, 9.815, 13.907], [2.434, 2.021, 17.48], [-0.018, 9.904, 19.097], [1.749, 0.756, 20.934], [2.13, 2.993, 15.758], [7.578, 2.44, 18.171], [3.537, 4.645, 19.255], [5.253, 3.477, 21.134], [5.153, 10.148, 17.22], [8.754, 3.48, 21.138], [5.417, 7.012, 15.738], [3.245, 7.004, 18.53], [3.502, 0.71, 22.888], [0.002, 5.962, 22.899], [3.504, 9.841, 21.418], [-0.01, 4.828, 19.37], [7.003, 5.96, 22.894], [1.754, 3.48, 21.133], [8.451, 7.852, 18.031], [7.179, 10.091, 19.359], [3.233, 10.033, 19.295], [6.964, 9.232, 17.653], [0.006, 3.151, 22.948], [5.558, 7.67, 17.966], [5.252, 7.256, 22.524], [0.002, 9.843, 21.419], [7.304, 3.917, 17.022], [7.002, 3.151, 22.95], [10.311, 7.543, 15.605], [0.002, 8.404, 22.947], [8.75, 0.757, 20.938], [-0.004, 1.967, 18.849], [10.169, 8.873, 17.17], [2.759, 0.901, 14.979], [7.995, 0.385, 14.555], [8.802, 1.018, 18.866], [8.983, 6.121, 18.879], [8.752, 7.257, 22.525], [8.754, 6.008, 20.94], [3.504, 5.96, 22.896], [5.252, 2.005, 22.524], [5.25, 0.756, 20.938], [0.002, 0.71, 22.891], [1.6, 0.797, 18.769], [7.001, 8.402, 22.949], [5.642, 5.208, 16.91], [5.25, 6.004, 20.941], [8.908, 5.067, 17.13], [8.753, 2.005, 22.524], [1.752, 7.258, 22.528], [0.305, 3.828, 12.367], [7.061, 5.112, 19.122], [0.003, 4.595, 21.425], [5.254, 8.727, 21.132], [3.504, 4.594, 21.423], [7.004, 0.709, 22.895], [1.745, 5.604, 18.72], [7.003, 4.592, 21.422], [1.752, 6.008, 20.943], [1.753, 2.005, 22.52], [7.004, 9.843, 21.421], [3.503, 3.151, 22.948], [8.634, -0.192, 17.193], [9.509, 3.735, 14.019], [1.549, 4.922, 16.789], [9.553, 0.66, 14.363], [5.8, 1.678, 15.541], [6.982, 9.019, 11.96], [-0.109, 10.268, 15.27], [3.959, 8.394, 15.801], [0.641, 5.416, 11.481], [4.305, 4.812, 13.349], [5.374, 6.042, 14.133], [0.328, 7.04, 18.161], [3.197, 5.651, 12.197], [2.044, 8.701, 13.83], [9.805, 6.972, 14.073], [1.64, 9.929, 15.086], [7.916, 3.049, 15.208], [7.272, 9.196, 14.022], [-0.021, 5.72, 16.148]]}, "run_times": ["melt and quench of 2 cells with the learned potential PET-MAD, 64 runs (163 atoms): 2,956 to 6,486 s each on 4 vCPUs (AMD EPYC).", "r²SCAN relaxation, 128 runs (163 atoms): 114 to 1,093 s each on 16 vCPUs (AMD EPYC, Intel Xeon).", "HSE06 single point, 4 runs (163 atoms): 380 to 1,127 s each on 16 vCPUs (AMD EPYC, Intel Xeon)."]}